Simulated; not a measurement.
{"material": "P-6m2 WC(11-20) on P6₃/mmc Hf₃Al₃C₅(0001)", "family": "joints between two conductors", "design": {"substrate": "Hf3Al3C5", "film": "WC", "fit": 1}, "method": "One abrupt interface between two stoichiometric slabs in vacuum, at 0 K, with the film strained to the substrate. Indices are on the axes of each space group's standard setting. Each crystal was relaxed beforehand in r²SCAN+rVV10 in VASP. The learned potential PET-MAD ranked its faces and endings, and with D3 chose the arrangement, and but for magnetic metals and some other magnets set the film's thinning and inner displacements and each slab's far face, which DFT holds as they are. r²SCAN+rVV10 in our DFT code (PAW, 480 eV, dipole correction) relaxed up to 6 Å on each side of the interface, and the same atoms of each slab alone, for up to three pairs of endings. The values are those of the pair with the highest work of separation less the cost of its two cuts, which is the potential's less what the bare slabs gain in DFT.", "check_against_measurements": {"summary": "The works were compared with published values for 30 pairs. The 6 pairs of solid elements, whose values rest on estimated surface energies, were 0.27 J/m² off (root mean square), but the 24 of a metal on a carbide, nitride or boride, mostly measured as liquid drops and then raised by 28% (the median by which the solid metals' calculated surface energies exceed their liquids' measured surface tensions), were 1.3 J/m² too high on average, and their differences hardly beat predicting none (1.15 against 1.26 J/m²). The work functions of 41 faces, nearly all of elements, were 0.31 eV off, and 0.11 eV too low on average. Works between other compounds, and the distance, are unchecked. About a fifth of the library was added after this comparison: most of its magnets, ordered alloys and semimetals, every crystal of over 24 atoms, and those with Pr, Nd or a noble gas.", "properties": {"work of separation": {"bar": "missed, with an error in a change of 1.18 J/m², against a bar of 0.45 and 1.44 for predicting no change", "least_change_taken_as_resolved": "1.45 J/m²"}, "contact potential": {"bar": "missed, with an error in a change of 0.41 eV, against a bar of 0.30 and 0.82 for predicting no change", "least_change_taken_as_resolved": "0.45 eV"}}}, "warnings": ["Nothing tests how far the two crystals would react in time, or whether this interface could be grown. Other faces, endings or oxygen contents can give very different values."], "caution": "Some of these results are doubtful; see the notes after them.", "substrate": {"formula": "Hf3Al3C5", "space_group": "P6_3/mmc", "lattice_lengths_A": [3.312, 3.312, 27.327], "face": "(0001)", "cells_in_the_ending": 1, "outer_planes_before_relaxing": "Al, C at 0.7 Å, Hf at 2.2 Å", "on_the_relaxed_bare_face": "each element's outermost atom lies at a depth of 0.0 Å for Al, 0.6 Å for C and 2.2 Å for Hf", "bare_work_function_eV": 3.27}, "film": {"formula": "WC", "space_group": "P-6m2", "lattice_lengths_A": [2.905, 2.905, 2.833], "face": "(11-20)", "cells_in_the_ending": 1, "outer_planes_before_relaxing": "WC, WC at 1.5 Å, WC at 2.9 Å", "on_the_relaxed_bare_face": "each element's outermost atom lies at a depth of 0.0 Å for W and 0.1 Å for C", "note": "The lattice lengths are the unstrained crystal's, and the bare levels the strained film's.", "bare_work_function_eV": 4.74}, "fit": "2 cells of WC(11-20) on 3 of Hf₃Al₃C₅(0001), with [1-101] along [1-100], in 28.5 Å² and 65 atoms; the film is strained by +1.3% and −1.2% in the plane and +0.1% along its normal", "values": {"work_of_separation_J_per_m2": 3.77, "shortest_distance_across_A": 2.06, "contact_potential_eV": 1.47}, "standard_errors": {}, "definitions": {"work_of_separation_J_per_m2": "The energy to part the interface into two relaxed slabs, with the film still strained.", "shortest_distance_across_A": "The shortest distance between an atom of the substrate and one of the film.", "contact_potential_eV": "The film's work function less the substrate's, on the bare faces that join."}, "search": ["the learned potential PET-MAD, with D3's dispersion, relaxed 32 placings of 2 pairs of endings, and has a work of separation of 3.79 J/m² for this one", "Hf₃Al₃C₅ ends, before relaxing and in one cell of its face, in Al, C at 0.7 Å, Hf at 2.2 Å", "WC ends, before relaxing and in one cell of its face, in WC, WC at 1.5 Å, WC at 2.9 Å"], "other_endings": ["in the same DFT with Hf₃Al₃C₅ ending in AlC, Al at 2.0 Å, C at 2.7 Å, which ranks 1.09 J/m² behind: contact potential +0.44 eV and work of separation 2.72 J/m², with a bare work function of 4.30 eV for Hf₃Al₃C₅ and C–Al nearest across (its joined cell's furthest atom, of Al, moved 0.65 Å)"], "bonding": "shortest distance across 2.06 Å (C–Al, the film's atom first); contacts within 1.17 times their covalent radii and 0.7 Å of both atoms' shortest: C–Al 7.0 per nm² at 2.06–2.10 Å, W–Al 10.5 per nm² at 2.58–2.71 Å, W–C 3.5 per nm² at 2.61 Å", "structure": {"cell_A": [[0.0, 5.737, 0.0], [-4.968, -2.868, 0.0], [0.0, 0.0, 38.4]], "symbols": "Al C Al C Hf C Hf C Hf C Al Al C Al C Hf C Hf C Hf C Al Al C Al C Hf C Hf C Hf C Al W C W C W C W C W C W C W C W C W C W C W C W C W C W C W C W C", "substrate_atoms": 33, "positions_from_the_learned_potential_A": [[-3.32, -0.0, 7.22], [-1.66, 0.95, 7.44], [-1.65, 0.96, 9.4], [-3.31, 0.0, 10.31], [-3.31, 1.91, 11.69], [-1.66, 0.96, 12.99], [-3.31, 0.0, 14.33], [-3.31, 1.92, 15.69], [-1.64, 0.95, 16.94], [-3.29, 0.01, 18.58], [-3.35, 2.05, 19.11], [-0.0, 5.73, 7.22], [-3.31, 3.82, 7.44], [-3.31, -1.91, 9.4], [-4.97, -2.87, 10.31], [-0.0, 1.91, 11.69], [-3.31, -1.91, 12.99], [-4.97, 2.87, 14.32], [-4.97, -0.96, 15.69], [-3.31, 3.82, 16.92], [-0.02, -0.01, 18.3], [-4.92, -1.06, 19.15], [-1.66, 2.87, 7.22], [-0.0, 3.82, 7.44], [-4.97, 0.96, 9.4], [-1.66, 2.87, 10.31], [-1.66, 4.78, 11.69], [0.0, 3.82, 12.99], [-1.65, 2.87, 14.32], [-1.66, 4.78, 15.69], [-0.02, 3.83, 16.95], [-1.64, 2.87, 18.43], [-1.58, 4.79, 19.31], [-2.75, -1.44, 31.18], [-4.71, -0.9, 31.15], [-3.94, 0.63, 29.88], [-3.52, 2.77, 29.85], [-2.69, -1.53, 28.38], [-4.77, -0.8, 28.38], [-3.94, 0.63, 26.93], [-3.53, 2.79, 26.93], [-2.7, -1.52, 25.46], [-4.78, -0.79, 25.48], [-3.94, 0.63, 24.02], [-3.53, 2.79, 24.02], [-2.71, -1.51, 22.54], [-4.79, -0.8, 22.57], [-3.96, 0.63, 21.19], [-3.52, 2.7, 21.21], [-0.26, -0.01, 31.18], [-2.23, 0.53, 31.15], [-1.45, 2.06, 29.88], [-1.04, 4.21, 29.85], [-0.21, -0.09, 28.38], [-2.29, 0.64, 28.38], [-1.46, 2.07, 26.93], [-1.05, 4.22, 26.93], [-0.21, -0.08, 25.46], [-2.29, 0.64, 25.47], [-1.46, 2.07, 24.03], [-1.05, 4.23, 24.02], [-0.21, -0.08, 22.53], [-2.28, 0.64, 22.55], [-1.49, 2.16, 21.2], [-1.03, 4.22, 21.18]], "relaxed_positions_A": [[-3.32, -0.0, 7.22], [-1.66, 0.95, 7.44], [-1.65, 0.96, 9.4], [-3.31, 0.0, 10.31], [-3.31, 1.91, 11.69], [-1.66, 0.96, 12.99], [-3.32, 0.01, 14.33], [-3.32, 1.93, 15.69], [-1.66, 0.97, 16.94], [-3.29, 0.06, 18.63], [-3.34, 2.09, 19.19], [-0.0, 5.73, 7.22], [-3.31, 3.82, 7.44], [-3.31, -1.91, 9.4], [-4.97, -2.87, 10.31], [-0.0, 1.91, 11.69], [-3.31, -1.91, 12.99], [-4.97, 2.87, 14.31], [-4.97, -0.95, 15.69], [-3.31, 3.82, 16.93], [-0.02, 0.01, 18.33], [-4.94, -1.0, 19.1], [-1.66, 2.87, 7.22], [-0.0, 3.82, 7.44], [-4.97, 0.96, 9.4], [-1.66, 2.87, 10.31], [-1.66, 4.78, 11.69], [0.0, 3.82, 12.99], [-1.66, 2.87, 14.31], [-1.66, 4.79, 15.69], [-0.04, 3.86, 16.95], [-1.65, 2.9, 18.38], [-1.53, 4.79, 19.41], [-2.63, -1.72, 31.23], [-4.59, -1.18, 31.19], [-3.82, 0.35, 29.93], [-3.41, 2.49, 29.9], [-2.58, -1.81, 28.43], [-4.66, -1.08, 28.42], [-3.82, 0.35, 26.98], [-3.42, 2.51, 26.98], [-2.58, -1.8, 25.52], [-4.65, -1.08, 25.53], [-3.82, 0.35, 24.08], [-3.41, 2.51, 24.07], [-2.58, -1.81, 22.58], [-4.64, -1.08, 22.62], [-3.81, 0.31, 21.18], [-3.37, 2.39, 21.23], [-0.14, -0.28, 31.23], [-2.11, 0.25, 31.19], [-1.34, 1.78, 29.93], [-0.92, 3.93, 29.9], [-0.09, -0.37, 28.43], [-2.17, 0.36, 28.42], [-1.34, 1.79, 26.98], [-0.93, 3.94, 26.98], [-0.1, -0.37, 25.52], [-2.17, 0.36, 25.53], [-1.34, 1.78, 24.09], [-0.93, 3.94, 24.06], [-0.08, -0.38, 22.58], [-2.16, 0.33, 22.62], [-1.36, 1.83, 21.28], [-0.86, 3.93, 21.2]], "largest_force_eV_per_A": 0.078}, "notes_on_the_results": {"warnings": ["Hf₃Al₃C₅ has few states at its Fermi level, which its faces, strain or doping can therefore move, and it's calculated without spin–orbit coupling."]}, "run_times": ["structure search with the learned potential PET-MAD and D3 (65 atoms): 105 s on 16 vCPUs (AMD EPYC).", "r²SCAN+rVV10 relaxation of a slab in our DFT code, 5 runs (32 to 65 atoms): 37 to 580 s each on 16 vCPUs (AMD EPYC).", "r²SCAN+rVV10 single point of a slab in our DFT code, 5 runs (32 to 65 atoms): 45 to 392 s each on 16 vCPUs (AMD EPYC)."]}